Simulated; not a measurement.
{"title": "H• breaking the Si–O back bond of (*CH₂)(*O)₂SiF, from the Si side, on α-cristobalite SiO₂(101) with 4.9 single silanols per nm²", "sort": "a radical's attack on a back bond", "process": "chemical etching, by neutral molecules or atoms in a vacuum, with no ions, light or solvent", "equation": "(*CH₂)(*O)₂SiF + H(g) → (*CH₂)(*O)SiHF + *O•", "notation": "A star marks an atom that is bound to the rest of the solid, a dot a dangling bond, and (g) one molecule or atom in the gas.", "surface": "α-cristobalite SiO₂(101) with 4.9 single silanols per nm². CH₂ took the place of one of the O atoms that bind the reacting atom to the solid. On the reacting Si atom, F took the place of OH.", "molecules": ["H, hydrogen atom"], "series": [{"series": "A radical breaks one of a surface atom's bonds (the etchant: H; the surface: α-cristobalite SiO₂(101) with 4.9 single silanols per nm²; the site: 1; the atom's end groups: F; the atom's bonds to the solid: 3; the atom that the radical attacks: the reacting one; the atom's replaced neighbours: 1 CH₂; the kind of bond: one to the solid)", "what_changes": "the bond", "here": "to *O (a back bond)"}, {"series": "A radical breaks one of a surface atom's bonds (the etchant: H; the surface: α-cristobalite SiO₂(101) with 4.9 single silanols per nm²; the site: 1; the bond: to *O (a back bond); the atom's end groups: F; the atom's bonds to the solid: 3; the atom's replaced neighbours: 1 CH₂)", "what_changes": "the atom that the radical attacks", "here": "the reacting one"}, {"series": "A radical breaks one of a surface atom's bonds (the etchant: H; the surface: α-cristobalite SiO₂(101) with 4.9 single silanols per nm²; the site: 1; the atom's end groups: F; the atom's bonds to the solid: 3; the atom that the radical attacks: the reacting one; the kind of bond: one to the solid)", "what_changes": "the atom's replaced neighbours, and where an atom has unlike bonds the one that breaks", "here": "1 CH₂, bond to *O (a back bond)"}], "method": {"slab": "The slab was cut from the bulk crystal, with two sheets of tetrahedra. Its lowest layers are held at the bulk's places, and their cut bonds are capped with H. Its top was annealed with the learned potential PET-MAD-S 1.6, and r²SCAN+rVV10 then chose among several forms. For this record DFT relaxed all but the 40 held atoms of the slab's 113 (Si₃₂CH₁₇O₆₂F), in a periodic cell of 12.86 by 12.86 Å at 99° (1.63 nm²) that is 22.5 Å high. The cell's sides and the held atoms' places were set beforehand, with our DFT code, another plane-wave PAW code.", "dft": "Plane-wave PAW DFT in VASP 6.6.1, with a cutoff of 500 eV, the Γ point alone, Gaussian smearing of 0.01 eV and a dipole correction. Each gas is one molecule in a box, at the same cutoff. The PAW datasets are VASP's C_GW_new, F_GW_new, H_GW, O_GW_new and Si, whose projectors are applied in real space on slabs. Structures were converged on r²SCAN+rVV10's own forces, to 0.03 eV/Å unless a doubt says otherwise, by our optimiser, in which a learned potential only chooses the next point. Each energy is then a single point from a fresh start, with its total moment held at a whole number. Where a closed shell on a slab had orbitals that polarise easily, or a narrow gap, a start with opposed moments was tried too, and a triplet if that won, if the gap was narrow or, in r²SCAN+rVV10, if one atom had filled and empty levels close together. A molecule with a small gap was tried at other total moments. Other methods began from r²SCAN+rVV10's moments, and on a slab kept an open shell's total. The lowest state is given, and that search can miss a lower one. The values in HSE06-D3(BJ), rev-vdW-DF2 and RPBE are such single points on r²SCAN+rVV10's structures, and not those methods' own minima or saddles. RPBE has no dispersion term, so can put a state that dispersion binds, as it does a large adsorbed molecule, far too high. Short launches in RPBE start each run, seed its spins, and print the charges of r²SCAN+rVV10's orbitals, which they then hold still. Their energies and forces, of which VASP can warn, aren't used. HSE06's exact exchange is on VASP's coarser grid (PRECFOCK = Fast), which by an estimate puts about 1% of such cases off by 0.02 to 0.05 eV, or over 10% of a small value.", "search": "Paths were searched with the potential PET-MAD (PET-MAD-S 1.6, learned from r²SCAN without spin), with D3(BJ) added. From 2 choices of reacting atoms it relaxed 128 poses with the bonds half made, tried to climb from 13 of them to saddles, and drove the bonds from 42 other starts, and found 0 paths. 2 of the lowest paths were then tried in DFT. The record gives one that runs downhill from the gas if there is one, and otherwise the lowest, preferring those without side reactions. Each saddle has a negative curvature in DFT, and was followed down on both sides. A lower path, or another reaction altogether, may exist. Any barrier between the gas and the path's start wasn't searched for in DFT. Beside those counts, a second search from 29 new starts, with another learned potential, offered DFT two further paths. The path that is given came from it. Paths that begin after some other reaction were refused. The lowest product was also sought by a second search, from new starts. Products with no other broken bond were also sought from every side of the bond. In a further try DFT led the etchant to the bond along 5 open lines, which PET-MAD had helped to choose. On a line, one of the etchant's atoms was held near points 0.2 Å apart while the rest relaxed roughly, and was then let go. Saddles were sought freely from the humps of any line that ended as asked. Of 5 starts, none gave the step's new bonds with no other change, and none took the etchant to another atom or bond.", "clusters": "A value “on a cluster” is the slab's in HSE06-D3(BJ), plus the named method's less HSE06-D3(BJ)'s on CH8FO2Si2, which is cut from each structure around the reacting atoms, with H on its 5 cut bonds. A gas is its own cluster. Those runs are PySCF's, all-electron and scalar-relativistic (X2C), with density fitting and no counterpoise correction. The functionals are in x2c-TZVPPall with added diffuse functions, and the VV10 and rVV10 terms are evaluated on densities that were converged without them. CCSD(T) is on restricted Hartree–Fock orbitals in x2c-TZVPPall, with a frozen core, and without the empty natural orbitals that MP2 and HSE06 hardly fill. MP2 adds those orbitals and the step to x2c-QZVPPall with diffuse functions, without extrapolating. Whatever the cluster leaves out, such as most of a molecule's binding by dispersion, stays the hybrid's. As a test of the cut, the change from r²SCAN+rVV10 to HSE06-D3(BJ) in the barrier differs by 0.02 eV between cluster and slab, or 1% of that value. In six steps of deposition, ωB97M-V's values on a cluster lay a mean 0.07 eV (6%) from its values on the whole slab in our DFT code, mostly binding more, and 0.19 eV (25%) for one adsorption.", "zero_point_terms": "They are harmonic, from the vibrations of 10 atoms at and around the reacting bonds, with all the others held. DFT's are from central differences of 0.03 Å, which soften the turning of an X–H, so that a free H₂'s or HF's reads up to about 200i cm⁻¹. "}, "known_errors": ["For five abstractions of H from silanes and germane by H or Br atoms in the gas, whose measured activation energies are 0.03 to 0.22 eV, r²SCAN+rVV10 and HSE06-D3(BJ) gave no barrier, and CCSD(T) on r²SCAN+rVV10's paths was 67% too low, so all missed our mark. The highest step of one atom's removal didn't predict the measured activation energies of eight whole etches of Si and SiO₂, and missed our mark. Three of those, all by halogens or their atoms, had a stage for which no path to a stable product was found, and the other five were off by 0.8 eV on average (about 80%). These checks, and any counts of repeated searches, are from calculations in our DFT code, another code. The quickest 26 of 28 steps that were searched afresh in both codes had the same sort of outcome, though in one a search found only a part of the path. Their r²SCAN+rVV10 barriers and other energies differed by a mean 0.018 eV (under 2%), and by at most 0.05 eV but for two reaction energies (0.13 and 0.28 eV), whose searches probably found different products. The other 2 weren't compared.", "In a random 44 steps with a whole barrier, a harder search from another seed moved that by a mean 0.04 eV (3%), and lowered no highest saddle by over 0.05 eV, but in two it found only a barrier 0.3 or 0.5 eV (5 or 48%) higher. Of eight with a partial or stray path, it lowered one by 1.05 eV (75% of those barriers' mean). Of 11 with no barrier, it gave a saddle in one. ", "Energies are electronic ones, extrapolated to no smearing, with no zero-point, thermal or entropy terms and no spin–orbit coupling. They hold for this slab and coverage, and the slab's size wasn't varied for this case.", "A radical's barrier depends on the side from which it comes, and even a harder search can miss the best side. "], "doubts": ["Semilocal DFT spreads an unpaired electron too widely, which usually lowers a radical's barriers, and can remove them.", "Some of these results are doubtful; see the notes after them."], "reacting_bonds": {"mechanism_searched": "The radical binds to the reacting Si atom, and the bond parts. An attack on the bond's other atom is another step.", "site_and_mechanism": "directly", "bonds_to_form": ["Si81–H114"], "bonds_to_break": ["Si81–O57"]}, "outcome": "One saddle was found on the path.", "values": [{"quantity": "barrier", "definition": "The energy of the saddle less that of the path's start.", "eV": {"r²SCAN+rVV10": 2.1, "CCSD(T) on a cluster": 2.24, "HSE06-D3(BJ)": 2.13, "rev-vdW-DF2": 1.97, "RPBE": 1.76, "ωB97M-V on a cluster": 2.14}, "agreement": "The slab's 3 methods with dispersion span 0.16 eV, or 8% of r²SCAN+rVV10's value.", "zero_point_term_to_add_eV": {"r²SCAN+rVV10": 0.11}}, {"quantity": "saddle's energy from the gas", "definition": "The energy of the saddle less that of the reactants apart. It's negative where the saddle lies below the gas's level.", "eV": {"r²SCAN+rVV10": 2.01, "CCSD(T) on a cluster": 2.22, "HSE06-D3(BJ)": 2.09, "rev-vdW-DF2": 1.89, "RPBE": 1.82, "ωB97M-V on a cluster": 2.13}, "agreement": "The slab's 3 methods with dispersion agree on the sign, and span 0.20 eV, or 10% of r²SCAN+rVV10's value. RPBE, without dispersion, has the same sign as r²SCAN+rVV10.", "zero_point_term_to_add_eV": {"r²SCAN+rVV10": 0.15}}, {"quantity": "reverse barrier", "definition": "The energy of the saddle less that of the path's end.", "eV": {"r²SCAN+rVV10": 0.05, "CCSD(T) on a cluster": 0.04, "HSE06-D3(BJ)": 0.04, "rev-vdW-DF2": 0.06, "RPBE": 0.03, "ωB97M-V on a cluster": 0.04}, "agreement": "The slab's 3 methods with dispersion span 0.02 eV.", "zero_point_term_to_add_eV": {"r²SCAN+rVV10": -0.02}}, {"quantity": "largest rise", "definition": "Each method's own largest rise from one state to a later one, between the reactants and the products, among the states that it calculated. In r²SCAN+rVV10 it's from the path's start to the saddle.", "eV": {"r²SCAN+rVV10": 2.1, "CCSD(T) on a cluster": 2.24, "HSE06-D3(BJ)": 2.13, "rev-vdW-DF2": 1.97, "RPBE": 1.82, "ωB97M-V on a cluster": 2.14}, "agreement": "The slab's 3 methods with dispersion span 0.16 eV, or 8% of r²SCAN+rVV10's value.", "zero_point_term_to_add_eV": {"r²SCAN+rVV10": 0.11}}, {"quantity": "adsorption energy", "definition": "The energy of the path's start less that of the reactants apart. It's negative where the gas binds, before it reacts. Only places near the reacting sites were searched.", "eV": {"r²SCAN+rVV10": -0.09, "CCSD(T) on a cluster": -0.02, "HSE06-D3(BJ)": -0.03, "rev-vdW-DF2": -0.08, "RPBE": 0.06, "ωB97M-V on a cluster": -0.01}, "agreement": "The slab's 3 methods with dispersion agree on the sign, and span 0.06 eV. RPBE, without dispersion, has the opposite sign to r²SCAN+rVV10.", "zero_point_term_to_add_eV": {"r²SCAN+rVV10": 0.03}}, {"quantity": "reaction energy", "definition": "The energy of the path's end less that of the reactants apart. It's negative where the step releases energy. The product is the minimum in which this path ends, and may not be the lowest.", "eV": {"r²SCAN+rVV10": 1.96, "CCSD(T) on a cluster": 2.18, "HSE06-D3(BJ)": 2.06, "rev-vdW-DF2": 1.83, "RPBE": 1.79, "ωB97M-V on a cluster": 2.08}, "agreement": "The slab's 3 methods with dispersion agree on the sign, and span 0.23 eV, or 12% of r²SCAN+rVV10's value. RPBE, without dispersion, has the same sign as r²SCAN+rVV10.", "zero_point_term_to_add_eV": {"r²SCAN+rVV10": 0.17}}, {"quantity": "reaction energy to the lowest product found", "definition": "The same equation's energy, to the lowest product of a separate search over sites and conformers, which a learned potential proposed and DFT relaxed. No path to that product was calculated. This case's series take this value. Its route or site: directly. In it O57 is bonded to Si53; Si81 is bonded to H114, O78, F113 and C85; H114 is bonded to Si81.", "eV": {"r²SCAN+rVV10": 1.89, "HSE06-D3(BJ)": 2.0, "rev-vdW-DF2": 1.77, "RPBE": 1.79}, "agreement": "The slab's 3 methods with dispersion agree on the sign, and span 0.23 eV, or 12% of r²SCAN+rVV10's value. RPBE, without dispersion, has the same sign as r²SCAN+rVV10."}], "rate_constants": {"about": "log₁₀ of rates in s⁻¹ over one saddle at one site, by harmonic transition-state theory. Each takes its method's energies, and r²SCAN+rVV10's quantum vibrations of the atoms that the zero-point terms cover, with those under 50 cm⁻¹ raised to that. The spread is that of the methods with dispersion. It isn't the whole error, since tunnelling, other paths, anharmonic motion and the other atoms' entropy are left out. None is given where a barrier is too low for the theory, or from a molecule that the method binds by under 3kT. They haven't been checked against measurements, and aren't rates of growth or etching.", "tables": [{"of": "From the gas over the saddle. It's for a free site and an ideal gas at 1 Torr, and holds while adsorbed molecules mostly desorb again. None is given where they would mostly fill the site.", "rates": [{"celsius": 25, "log10_per_second": {"r²SCAN+rVV10": -30.5, "CCSD(T) on a cluster": -34.0, "HSE06-D3(BJ)": -31.9, "rev-vdW-DF2": -28.5, "RPBE": -27.3, "ωB97M-V on a cluster": -32.5}, "spread_in_decades": 5.5}, {"celsius": 250, "log10_per_second": {"r²SCAN+rVV10": -15.0, "CCSD(T) on a cluster": -16.9, "HSE06-D3(BJ)": -15.8, "rev-vdW-DF2": -13.8, "RPBE": -13.1, "ωB97M-V on a cluster": -16.1}, "spread_in_decades": 3.1}, {"celsius": 600, "log10_per_second": {"r²SCAN+rVV10": -6.7, "CCSD(T) on a cluster": -7.9, "HSE06-D3(BJ)": -7.2, "rev-vdW-DF2": -6.1, "RPBE": -5.6, "ωB97M-V on a cluster": -7.4}, "spread_in_decades": 1.8}]}]}, "states": {"about": "All of these are r²SCAN+rVV10's, unless a key names another method. An atom's number is its place in the cell, and a bonded neighbour is any atom within about 1.3 times the sum of the covalent radii, which at a saddle can be a mere contact. Energies count from the surface before the step, with any arriving gas far away. An imaginary wavenumber is from DFT's curvature along a direction that the optimiser's model gave, so its size is roughly a lower limit. Stiff vibrations are the harmonic ones above 1300 cm⁻¹, of the atoms around the reacting bonds alone. An atom's moment is that within its Voronoi cell. A slab's gap and edges are those of the whole thin slab at its k-points, surface states and underside included, so they aren't the material's own. The dipole is the whole cell's, and is positive where its positive end is on top. Bader's charges are from VASP's smooth valence density, in basins that critic2 found, and in tests lay up to 0.23 e from those of our DFT code (about 6% of Si's, and 10% of H's). ", "in_order": [{"state": "the surface before the step", "is": "a minimum", "lengths_Å": {"Si81–O57": 1.62}, "stiff_vibrations_per_cm": [1377, 3017, 3072, 3668], "bonded_neighbours_Å": {"O57": "Si53 1.62, Si81 1.62", "Si81": "F113 1.60, O78 1.62, O57 1.62, C85 1.83"}, "bader_charges_e": {"O57": -1.63, "Si81": 3.14}, "gap_eV": {"r²SCAN+rVV10": 6.7, "HSE06-D3(BJ)": 7.74}, "band_edges_from_the_vacuum_eV": {"r²SCAN+rVV10": {"highest_filled": -8.18, "lowest_empty": -1.49}, "HSE06-D3(BJ)": {"highest_filled": -9.1, "lowest_empty": -1.35}}, "dipole_e_Å": -0.01, "angles_deg": {"Si81–O57–Si53": 140}}, {"state": "the arriving gas", "is": "an atom of H", "bonded_neighbours_Å": {"H114": "none"}, "bader_charges_e": {"H114": 0.0}, "moments_muB": {"molecule": 1.0, "H114": 1.0}}, {"state": "the path's start", "is": "a minimum", "energy_eV": -0.09, "lengths_Å": {"Si81–H114": 4.12, "Si81–O57": 1.62}, "stiff_vibrations_per_cm": [1376, 3018, 3072, 3582], "bonded_neighbours_Å": {"O57": "Si53 1.62, Si81 1.62", "Si81": "F113 1.60, O78 1.62, O57 1.62, C85 1.83", "H114": "none"}, "bader_charges_e": {"O57": -1.63, "Si81": 3.15, "H114": 0.02}, "moments_muB": {"cell": 1.0, "H114": 0.91}, "gap_eV": {"r²SCAN+rVV10": 4.86, "HSE06-D3(BJ)": 6.54}, "dipole_e_Å": 0.03}, {"state": "the saddle", "is": "a saddle", "energy_eV": 2.01, "lengths_Å": {"Si81–H114": 1.48, "Si81–O57": 3.02}, "angles_deg": {"O57–Si81–H114": 76}, "stiff_vibrations_per_cm": [1384, 2235, 2996, 3058, 3741], "bonded_neighbours_Å": {"O57": "Si53 1.65", "Si81": "H114 1.48, F113 1.61, O78 1.61, C85 1.84", "H114": "Si81 1.48"}, "bader_charges_e": {"O57": -0.88, "Si81": 3.0, "H114": -0.65}, "moments_muB": {"cell": 1.0, "O57": 0.9}, "gap_eV": {"r²SCAN+rVV10": 1.59, "HSE06-D3(BJ)": 2.97}, "dipole_e_Å": 0.06}, {"state": "the path's end", "is": "a minimum", "energy_eV": 1.96, "lengths_Å": {"Si81–H114": 1.47, "Si81–O57": 2.97}, "stiff_vibrations_per_cm": [1386, 2274, 2993, 3054, 3660], "bonded_neighbours_Å": {"O57": "Si53 1.65", "Si81": "H114 1.47, F113 1.61, O78 1.61, C85 1.84", "H114": "Si81 1.47"}, "bader_charges_e": {"O57": -0.88, "Si81": 3.0, "H114": -0.64}, "moments_muB": {"cell": 1.0, "O57": 0.9}, "gap_eV": {"r²SCAN+rVV10": 1.48, "HSE06-D3(BJ)": 2.87}, "dipole_e_Å": 0.0}]}, "structures": {"about": "Positions in Å of the reacting groups and the atoms that hold them, with the vacuum along +z. The minima and saddles are r²SCAN+rVV10's. The slab is periodic in its plane, so two bonded atoms may be printed a cell apart.", "the path's start": "Si53 6.26 9.94 11.30; O57 5.24 11.15 11.63; O78 3.65 13.10 12.40; Si81 4.96 12.24 12.80; C85 6.36 13.36 13.18; F113 4.58 11.43 14.12; H114 3.02 9.39 15.04", "the saddle": "Si53 6.28 9.90 11.28; O57 5.10 11.01 11.59; O78 3.72 13.45 12.37; Si81 4.71 13.21 13.62; C85 6.50 13.22 13.23; F113 4.39 14.42 14.63; H114 4.30 11.99 14.35", "the path's end": "Si53 6.27 9.87 11.27; O57 5.08 10.97 11.57; O78 3.67 13.35 12.38; Si81 4.68 13.08 13.62; C85 6.47 13.19 13.22; F113 4.31 14.25 14.66; H114 4.35 11.82 14.31"}, "notes_on_the_results": {"doubts": ["At the saddle none of the step's own bonds is clearly forming or breaking: each is either well beyond a bond's length or little changed by the unstable mode, in which H102 moves most. So it's either a very loose saddle or that of another motion on the way, such as a group's turning. Values that rest on it are this path's, and a better path may lie lower."]}, "run_times": ["relaxations with the learned potential PET-MAD and D3(BJ) (113 atoms): 54 s on 8 vCPUs (Intel Xeon).", "search for the step's paths with the learned potential PET-MAD and D3(BJ) (114 atoms): 6,480 s on 16 vCPUs (AMD EPYC).", "starts for a second search with the learned potential PET-MAD and D3(BJ) (114 atoms): 343 s on 8 vCPUs (AMD EPYC).", "searches for saddles and their ends with a learned potential, and not DFT (114 atoms): 89 s on one shared H100.", "single points on a second search's paths with the learned potential PET-MAD and D3(BJ) (114 atoms): 94 s on 4 vCPUs (AMD EPYC).", "search for the lowest product with the learned potential PET-MAD and D3(BJ) (114 atoms): 531 s on 16 vCPUs (AMD EPYC).", "first guesses at the step's saddles with the learned potential PET-MAD and D3(BJ) (114 atoms): 535 s on 16 vCPUs (AMD EPYC).", "relaxations with a learned potential, and not DFT (114 atoms): 73 s on one shared H100.", "checks of the proposed structures with the learned potential PET-MAD and D3(BJ) (114 atoms): 21 s on 8 vCPUs (Intel Xeon).", "search for open lines to the bond with the learned potential PET-MAD and D3(BJ) (114 atoms): 627 s on 16 vCPUs (AMD EPYC).", "search for an intact product with the learned potential PET-MAD and D3(BJ) (114 atoms): 668 s on 16 vCPUs (AMD EPYC).", "single points of a molecule or a capped cluster in HSE06-D3(BJ), ωB97M-V, r²SCAN+rVV10, in a triple-zeta basis, in PySCF, 5 runs (1 to 14 atoms): 7 to 206 s each on 8 vCPUs (AMD EPYC, Intel Xeon).", "CCSD(T) of a molecule or a capped cluster in a triple-zeta basis, with MP2 in a quadruple-zeta one, in PySCF, 2 runs (1 to 13 atoms): 4 to 155 s each on 8 vCPUs (AMD EPYC).", "CCSD(T) of a molecule or a capped cluster in a triple-zeta basis, with MP2 in a quadruple-zeta one, in PySCF, 3 runs (14 atoms): 478 to 842 s each on 16 vCPUs (AMD EPYC)."]}